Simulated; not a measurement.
{"formula": "HfGe(BO3)2", "space_group": "R-3", "property": "spin–orbit splittings at the band edges", "method": {"name": "r²SCAN with spin–orbit coupling", "program": "dft", "known_error": "In our tests on 11 semiconductors with no atom heavier than tellurium, r²SCAN's split-off energies were typically 5% under the measured ones (in Carrier and Wei, arXiv:cond-mat/0403409), while its gaps are usually too narrow, and its spin splittings have had only one test against measurement (Sakano et al., arXiv:1205.3005)."}, "notes": ["The bands, and so the gap, were made self-consistent with spin–orbit coupling, with no atom moved.", "The crystal has an inversion, which with time reversal keeps every level twofold, so no band's spins are split.", "Coordinates of k are in the reciprocal axes of the conventional cell.", "The remaining notes are on the crystal's structure and ground state.", "The gap in r²SCAN is typically 20 to 30% too narrow, by our tests."], "values": {"r²SCAN_gap_without_the_coupling_eV": 4.03, "r²SCAN_gap_with_the_coupling_eV": 4.01, "valence_top_at": "near k = (0.22, 0.14, 0.61)", "conduction_bottom_at": "zone-boundary point k = (0.5, 0, 0.5)", "valence_spin_splitting_meV": 0, "valence_spin_splitting_coefficient_α_eV_Å": 0, "conduction_spin_splitting_meV": 0, "conduction_spin_splitting_coefficient_α_eV_Å": 0}, "structure": {"cell": {"a": 4.923, "c": 15.9}, "sites": [["Ge", "3a", 0, 0, 0], ["Hf", "3b", 0, 0, 0.5], ["B", "6c", 0, 0, 0.2444], ["O", "18f", 0.0383, 0.4058, 0.9108]], "relaxed_in": "r²SCAN", "starting_structure": "a guess, made by putting other elements into a known structure and scaling its cell"}, "ground_state": {"method": "r²SCAN", "program": "dft", "energy_above_hull_meV_per_atom": 149, "magnetic_order": "none"}, "notes_on_the_results": {"notes": ["Without the coupling, neither edge is a threefold level that lies clear of the other bands, so no split-off energy is given."]}, "run_times": {"this_property": ["r²SCAN+SOC single point with band energies (10 atoms, 98 k-points, with a search for the band edges over many further k-points): 7 s on 16 vCPUs (AMD EPYC)."]}}